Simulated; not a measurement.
{"formula": "Rb4Ce3PuSe8", "space_group": "R-3m", "property": "relaxed structure and formation energy", "method": {"name": "r²SCAN+rVV10", "program": "dft", "known_error": "On compounds of Pa to Cm in our tests, with or without rVV10, it missed over 50 measured formation enthalpies by 0.07 to 0.08 eV per atom and 147 volumes by 2.2% on average."}, "notes": ["A learned potential took the relaxation's first steps, and DFT finished it. No distortion of lower symmetry was looked for, except any that an order of spins or orbitals brings, so the crystal may be unstable against one.", "The values with spin–orbit coupling rest on a further run, with no atom moved and the spins started along c. All the others leave it out. With Pa to Cm we haven't tested the coupling's effect on the formation energy against measurement, and it can differ much between functionals and between programs.", "The hull is built from a list of measured and predicted phases of these elements, in the same method. Most of those were relaxed by a learned potential and then loosely by DFT, which in a few left the potential's cell as it was.", "In our tests the cohesive energies of Th to Cm missed by up to 1 eV per atom.", "The density takes Pu's mass number as 244.", "A label such as Rb1 counts that element's sites, in the structure's order.", "The formation energy is relative to bcc Rb, fcc Ce, distorted δ-Pu (not its usual form, antiferromagnetic in r²SCAN+rVV10, unlike the real metal) and trigonal Se.", "Our list of phases has no other structure of this formula, so none was compared.", "r²SCAN leaves the 4f electron of trivalent Ce at the Fermi level, which can make an insulator a metal. A partly filled 4f shell has several states in r²SCAN, and a calculation can end in one that is up to 0.1 eV per atom above the lowest.", "A partly filled 5f shell has several states in r²SCAN, and a calculation can end in one that is up to 0.1 eV per atom above the lowest, with another gap and another ranking of the magnetic orders.", "The moments on plutonium are the spins alone, without the orbital moment, which opposes the spin and is usually as large or larger. The real moments on plutonium, and their order, may be quite different, or they may vanish. With five 5f electrons plutonium's real moment is about 1 μB at most, and with six it is zero, so a larger spin here doesn't mean a larger real moment.", "Plutonium has no stable isotope, so this crystal is radioactive.", "Whether the band gap is direct is left open, since the calculated cell is nearly 4 copies of a smaller one, whose bands it folds together. r²SCAN puts the filled 5f levels of plutonium too high and the empty ones too low, so the real gap may be much wider than r²SCAN's.", "r²SCAN+rVV10 can choose the wrong magnetic order, or give one to a crystal that really has none.", "The moment on Ce is the spin alone, without the orbital moment, which opposes the spin and is usually larger."], "structure": {"cell": {"a": 8.757, "c": 23.589}, "sites": [["Rb", "3a", 0, 0, 0], ["Rb", "9e", 0.5, 0, 0], ["Ce", "9d", 0.5, 0, 0.5], ["Pu", "3b", 0, 0, 0.5], ["Se", "6c", 0, 0, 0.2346], ["Se", "18h", 0.1651, 0.8349, 0.567]], "relaxed_in": "r²SCAN+rVV10", "before_relaxation": {"source": "a calculated one from the Alexandria database", "space_group": "R-3m", "cell": {"a": 8.776, "c": 23.917}, "sites": [["Rb", "3a", 0, 0, 0], ["Rb", "9e", 0.5, 0, 0], ["Ce", "9d", 0.5, 0, 0.5], ["Pu", "3b", 0, 0, 0.5], ["Se", "6c", 0, 0, 0.2333], ["Se", "18h", 0.1666, 0.8334, 0.5658]]}}, "values": {"formation_energy_eV_per_atom": -1.968, "energy_above_hull_meV_per_atom": 0, "cohesive_energy_eV_per_atom": 4.57, "band_gap_eV": 0.41, "density_g_per_cm3": 5.21, "volume_Å3_per_atom": 32.64, "magnetic_order": "ferrimagnetic", "kind_of_order_is_decided_in_this_method": true, "net_moment_μB_per_formula_unit": 6.0, "formation_energy_with_spin_orbit_eV_per_atom": -1.961, "band_gap_with_spin_orbit_eV": 0.5, "dimensions_of_bonding": 3, "is_polar": false, "nearest_neighbours_Å": {"Pu–Se": 2.96, "Ce–Se": 2.99, "Rb–Se": 3.44}, "neighbours": {"Rb1": "6 Se at 3.47 Å [RbSe₆ octahedron, angles 79 to 101°]", "Rb2": "6 Se at 3.44 Å [RbSe₆ octahedron, angles 78 to 102°]", "Ce": "6 Se at 2.99 Å [CeSe₆ octahedron, angles 85 to 95°]", "Pu": "6 Se at 2.96 Å [PuSe₆ octahedron, angles 86 to 94°]", "Se1": "3 Ce at 2.99 Å and 3 Rb at 3.44 Å", "Se2": "1 Pu at 2.96 Å, 2 Ce at 2.99 Å and 3 Rb (2 at 3.44 and 1 at 3.47 Å)"}, "lowest_mixture_of_other_formulas": [{"formula": "RbCeSe2", "space_group": "R-3m", "share_of_atoms": 0.75, "formation_energy_eV_per_atom": -2.017, "structure_is_from": "the Materials Project"}, {"formula": "RbPuSe2", "space_group": "R-3m", "share_of_atoms": 0.25, "formation_energy_eV_per_atom": -1.82, "structure_is_by_analogy": true}], "energy_above_that_mixture_meV_per_atom": 0}, "notes_on_the_results": {"notes": ["Through its 6 Se, Ce shares edges with 4 Ce and 2 Pu. Through its 6 Se, Pu shares edges with 6 Ce. That count leaves out Rb.", "Spin–orbit coupling changes the gap by at most a third, and on average narrows the direct gaps by under a third of the least one, so the bands are taken not to be inverted by it."]}, "run_times": {"relaxation_and_ground_state": ["The learned potential PET-OMat, first guess at the structure, which DFT may not use (16 atoms): 9 s on 4 vCPUs (Intel Xeon).", "r²SCAN+rVV10 single point (16 atoms, 25 k-points, spin-polarised): 5.2 min on 4 vCPUs (Intel Xeon).", "r²SCAN+rVV10 single point, 9 runs (spin-polarised): from 30 s (16 atoms, 4×4×4 k-mesh, light settings) to 8.4 min (16 atoms, 108 k-points) on 16 vCPUs, summing to 21 min.", "r²SCAN+rVV10 relaxation (16 atoms, 108 k-points, spin-polarised, 5 steps): 6.0 min on 16 vCPUs (Intel Xeon).", "r²SCAN+rVV10 single point with band energies, with its SCF unconverged (16 atoms, 108 k-points, bands at 70 k-points, spin-polarised): 4.0 min on 16 vCPUs (AMD EPYC).", "r²SCAN+rVV10 single point with band energies, 4 runs (16 atoms, spin-polarised): from 3.8 min (3×3×3 k-mesh, bands at 18 k-points) to 16 min (108 k-points, bands at 70 k-points) on 16 vCPUs (Intel Xeon), summing to 31 min.", "r²SCAN+rVV10+SOC single point with band energies, 2 runs (16 atoms, 3×3×3 k-mesh): 6.5 min (bands at 18 k-points) and 26 min (with a search for the band edges over many further k-points) on 16 vCPUs (AMD EPYC).", "Together these used 26 vCPU-hours."]}}